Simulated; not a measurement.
{"formula": "CuInS2", "space_group": "I-42d", "property": "the electronic and static permittivities, Born charges and optical vibrations at Γ", "method": {"name": "the dielectric response, starting from the crystal as relaxed in r²SCANh", "program": "our DFT code", "as_run": ["Our DFT code calculated the response to a field and the vibrations at Γ by perturbation theory in r²SCANh, for the relaxed crystal. The force constants come from a coarser k-mesh than usual, and are corrected by the change that r²SCAN shows between the two."], "in_general": "Perturbation theory gives the electronic permittivity and, except in most magnets, the Born charges. Where it can't take the ground state's functional, another stands in. Harmonic vibrations give the ions' part. Against measurements, r²SCAN's electronic permittivity was typically 5% off (HSE06's 2%), at worst 31% high or 66% low, and the top frequency 3%. Across 120 crystals, r²SCAN's static permittivity was typically 4% off below 20, and 21% above. Our DFT code gives the electrons' response and force constants. A repeat uses VASP. Our own scripts take slopes where runs give only forces or Berry phases, impose symmetry and sum rules, find the modes, and apply Gonze and Lee's formulas."}, "notes": ["Our DFT code calculated the response to a field and the vibrations at Γ by perturbation theory in r²SCANh, for the relaxed crystal. The force constants come from a coarser k-mesh than usual, and are corrected by the change that r²SCAN shows between the two."], "caution": "Some of these results are doubtful; see the notes after them.", "structure": {"cell": {"a": 5.517, "c": 11.137}, "sites": [["Cu", "4a", 0, 0, 0], ["In", "4b", 0, 0, 0.5], ["S", "8d", 0.2251, 0.25, 0.125]], "relaxed_in": "r²SCANh", "starting_structure": "a measured one from the Crystallography Open Database"}, "values": {"electronic_permittivity": null, "static_permittivity": null, "refractive_index": null, "birefringence": null, "lowest_optical_vibration_at_Γ_in_cm⁻¹": null, "highest_vibration_at_Γ_without_the_longitudinal_shift_in_cm⁻¹": null, "highest_vibration_at_Γ_with_the_longitudinal_shift_in_cm⁻¹": null}, "notes_on_the_results": {"notes": ["This tool's values are printed only as calculated, and are too unsure to count as results. The response to a field didn't converge with the k-points of our usual mesh, and no finer one was run.", "Electronic permittivity ε∞, with the ions held: 6.94 in the plane of a and b and 6.80 along c, with a mean of 6.89. Well below the gap and above the vibrations, the mean gives a refractive index of 2.626, and the birefringence is 0.027, with the lower index for a field along c.", "Born charges in e, as means over directions: Cu +0.85, In +2.90, S −1.88 (principal values −2.65, −1.68 and −1.29).", "Static permittivity, with the ions free and the cell held: 9.46 in the plane of a and b and 10.2 along c, with a mean of 9.69. Of the 2.80 that the ions add to the mean, 0.92 comes from the vibration at 240 cm⁻¹ (kinetic energy 79% S and 13% Cu), 0.71 from that at 231 cm⁻¹ (74% S and 19% Cu) and 0.56 from that at 295 cm⁻¹ (80% S and 18% In). The lowest vibration that adds 0.1 or more is at 81 cm⁻¹ (54% Cu, 35% In and 11% S), and adds 0.13. The polar vibrations' mean frequency, weighted by what each adds and taken over inverse squares, is 214 cm⁻¹.", "Optical vibrations at Γ, without the longitudinal shift, in cm⁻¹: 72* (×2), 81*, 89* (×2), 93, 137* (×2), 156, 231*, 240* (×2), 276, 293, 295* (×2), 320* (×2), 326*, 326, 328. Those marked * are infrared-active. The lowest one's kinetic energy is 63% Cu, 24% In and 13% S, and the highest one's 100% S. With the field that a long polar wave brings, the highest frequency in any direction is 351 cm⁻¹, and that vibration's kinetic energy is 84% S and 16% In."], "on_the_method": {"caveats": ["This tool's values are printed only as calculated, and are too unsure to count as results."]}}, "run_times": {"this_calculation": ["Our DFT code, r²SCANh DFPT Γ-point phonons with their ground state (8 atoms, 32 k-points): 9.7 min on 16 vCPUs (Intel Xeon).", "Our DFT code, r²SCAN DFPT Γ-point phonons with their ground state (8 atoms, 32 k-points): 3.2 min on 4 vCPUs (Intel Xeon).", "Our DFT code, r²SCAN DFPT Γ-point phonons with their ground state (8 atoms, 245 k-points): 4.3 min on 16 vCPUs (Intel Xeon).", "Our DFT code, r²SCANh single point (8 atoms, 75 k-points): 20 s on 16 vCPUs (AMD EPYC).", "Our DFT code, r²SCANh DFPT permittivity and Born charges with their ground state (8 atoms, 75 k-points): 3.5 min on 32 vCPUs (AMD EPYC).", "Together these used 5.9 vCPU-hours."]}}